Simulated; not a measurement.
{"formula": "RbNbCl6", "space_group": "C2/c", "property": "relaxed structure and formation energy", "method": {"name": "r²SCAN+rVV10", "program": "dft", "known_error": "On compounds with a large volume per atom in our tests, it missed measured formation enthalpies by 0.06 eV per atom and volumes by 1.7% on average. Its competing phases and elements may have used any of our builds. Put on one zero, their energies agreed within 0.13 meV per atom in nine of ten, but about one magnetic run in fifty ended in another state."}, "notes": ["A learned potential took the relaxation's first steps, and DFT finished it. No distortion of lower symmetry was looked for, except any that an order of spins or orbitals brings, so the crystal may be unstable against one.", "The hull is built from a list of measured and predicted phases of these elements, in the same method. Most of those were relaxed by a learned potential and then loosely by DFT, which in a few left the potential's cell as it was.", "In our tests the cohesive energies of 22 transition metals missed by 0.4 eV per atom on average, and a compound carries its elements' errors in proportion.", "A label such as Cl1 counts that element's sites, in the structure's order.", "The formation energy is relative to bcc Rb, bcc Nb and Cl₂ molecules.", "Our list of phases has no other structure of this formula, so none was compared.", "The relaxed crystal is itself among the listed phases, one from the Materials Project.", "The gap of a halide in r²SCAN+rVV10 is typically 25 to 35% too narrow, by our tests."], "values": {"formation_energy_eV_per_atom": -1.826, "energy_above_hull_meV_per_atom": 0, "cohesive_energy_eV_per_atom": 3.76, "band_gap_eV": 2.49, "gap_is_direct": true, "least_direct_gap_eV": 2.49, "density_g_per_cm3": 3.05, "volume_Å3_per_atom": 26.61, "magnetic_order": "none", "dimensions_of_bonding": 3, "is_polar": false, "nearest_neighbours_Å": {"Nb–Cl": 2.36, "Rb–Cl": 3.48}, "neighbours": {"Rb": "12 Cl at 3.48 to 3.55 Å [RbCl₁₂ anticuboctahedron]", "Nb": "6 Cl (2 at 2.36 and 4 at 2.37 Å) [NbCl₆ octahedron]", "Cl1": "1 Nb at 2.37 Å and 2 Rb at 3.55 Å", "Cl2": "1 Nb at 2.36 Å and 2 Rb at 3.51 and 3.52 Å", "Cl3": "1 Nb at 2.37 Å and 2 Rb at 3.48 and 3.52 Å"}, "lowest_mixture_of_other_formulas": [{"formula": "RbNb2Cl11", "space_group": "P-1", "share_of_atoms": 0.875, "formation_energy_eV_per_atom": -1.713, "structure_is_by_analogy": true}, {"formula": "RbCl", "space_group": "Pm-3m", "share_of_atoms": 0.125, "formation_energy_eV_per_atom": -2.282, "structure_is_from": "the Materials Project"}], "energy_above_that_mixture_meV_per_atom": -42}, "structure": {"cell": {"a": 11.845, "b": 6.134, "c": 11.961, "beta": 101.54}, "sites": [["Rb", "4e", 0, 0.0978, 0.25], ["Nb", "4c", 0.25, 0.25, 0], ["Cl", "8f", 0.0775, 0.4018, 0.8945], ["Cl", "8f", 0.1464, 0.0632, 0.535], ["Cl", "8f", 0.2141, 0.4133, 0.1686]], "relaxed_in": "r²SCAN+rVV10", "before_relaxation": {"source": "a calculated one from the Materials Project", "space_group": "C2/c", "cell": {"a": 12.088, "b": 6.278, "c": 12.208, "beta": 101.71}, "sites": [["Rb", "4e", 0, 0.1066, 0.25], ["Nb", "4c", 0.25, 0.25, 0], ["Cl", "8f", 0.0795, 0.3954, 0.8945], ["Cl", "8f", 0.1486, 0.0571, 0.5366], ["Cl", "8f", 0.2141, 0.4146, 0.1647]]}}, "notes_on_the_results": {"notes": ["The RbCl in the mixture lies 5 meV per atom below its usual form, which is in space group Fm-3m (COD 9009736).", "No moments survive from a start with parallel spins.", "The band gap is direct, at the zone-boundary point k = (0.5, 0.5, −0.5). Here k is in the reciprocal axes of the conventional cell."]}, "run_times": {"relaxation_and_ground_state": ["The learned potential PET-MAD, first guess at the structure, which DFT may not use (16 atoms): 15 s on 4 vCPUs (Intel Xeon).", "r²SCAN+rVV10 single point, 2 runs (16 atoms): 10 s (24 k-points, spin-polarised) and 22 s (98 k-points) on 4 vCPUs.", "r²SCAN+rVV10 relaxation (16 atoms, 24 k-points, 5 steps): 12 s on 4 vCPUs (Intel Xeon Gold 6455B).", "r²SCAN+rVV10 single point with band energies, 3 runs (16 atoms, 24 k-points): from 14 s (bands at 40 k-points) to 28 s (bands at 45 k-points) on 4 vCPUs, summing to 67 s.", "Together these used 8.4 vCPU-minutes."]}}